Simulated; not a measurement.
{"reaction": "Ru(CO)4(PMe3) → Ru(CO)3(PMe3) + CO", "what": "Loss of CO from tetracarbonyl(trimethylphosphine)ruthenium as a neutral molecule, in the gas", "ligands": {"CO": "carbonyl", "PMe3": "trimethylphosphine"}, "about": "Each species is calculated as one uncharged molecule in vacuum, in its lowest form found, whatever its form in a real solid, liquid or vapour. Molecules are chosen to fill series, and some have never been made.", "series": ["Loss of CO from Ru(CO)4Z (Z neutral) as a neutral molecule, in the gas"], "method": {"program": "The DFT code, in Gaussian basis sets, with all electrons and scalar relativity (X2C).", "structures": "Shapes, conformers and spins were searched with the learned potential OrbMol-v2. The lowest few of each spin were then relaxed in PBE0-D3(BJ), which also gave the harmonic vibrations. That used x2c-TZVPPall on C and H, and the energies' basis on other atoms.", "energies": "Single points on those structures, each with a search for lower electronic states, in x2c-TZVPPall (quadruple zeta from K on) with added diffuse functions, and with no counterpoise correction. Open shells are unrestricted, and so is a singlet where that lowers it. Each species has the spin that is lowest in ωB97M-V, which is the main method. ωB97M(2) is a double hybrid. Its second-order term can fail badly for a partly filled d shell, above all in the first row.", "CCSD(T)": "On restricted Hartree–Fock orbitals, in x2c-TZVPPall, plus MP2's change on going to x2c-QZVPPall with added diffuse functions. Hf to Hg instead have cc-pwCVTZ-PP and cc-pwCVQZ-PP, with core potentials. The valence is correlated, with any shells just under it, and the rest is frozen. It isn't extrapolated to a complete basis.", "thermal_terms": "An ideal gas at 1 bar, of rigid rotors with PBE0-D3(BJ)'s unscaled harmonic vibrations. The entropy of modes under about 100 cm⁻¹ is damped by Grimme's formula. Only one conformer counts, so entropies and free energies of floppy molecules are rough. All the methods share these terms, and the spin–orbit shift.", "charges_and_bond_orders": "Intrinsic charges and spin populations come from the DFT code's own form of intrinsic atomic orbitals, and bond orders are Wiberg–Mayer indices in similar orbitals.", "spin_orbit_coupling": "Its shift is that of self-consistent two-component PBE0, in a triple-zeta basis with spin–orbit core potentials on heavy atoms. A light degenerate radical has its first-order lowering instead, and a free F, Cl or Br atom has its hydride's shift plus that lowering (an atom's from the DFT code's built-in PBE atom)."}, "check_against_measurements": "On 25 measured binding enthalpies of neutral ligands (mostly CO on transition metals, and amines and ethers on group 13), ωB97M-V is off by a mean of 13 kJ/mol (12%), and misses the marks that were set beforehand. Its changes between like molecules are 52% off, and 23 of the 27 clear ones have the right sign. The other methods' mean errors are PBE0-D3(BJ) 14% (a miss), r²SCAN-D4 17% (a miss), ωB97M(2) 27% (a miss), CCSD(T) 9.9% on 18. CCSD(T)'s leaves out 2 cases with a free Cu atom or opposed spins, withheld by a rule made after this check showed that such values can be far off.", "check_of_the_search": "Of 139 random reactions that were searched again, with 2.5 times the effort and other random starts, 0 of 263 species and 2 of 32 saddles came out over 4 kJ/mol lower. The largest fall in a barrier was 41 kJ/mol (13%). The reaction enthalpies moved by a mean of 0.1 kJ/mol (0.04%). That leaves out 1 whose repeat hadn't ended.", "products_less_reactants": {"enthalpy_at_298_K_kJ_per_mol": {"ωB97M-V": 141.6, "PBE0-D3(BJ)": 157.4, "r²SCAN-D4": 162.8, "ωB97M(2)": 152.4, "CCSD(T)": 138.0}, "agreement": "The 5 values agree on its sign. They span 25 kJ/mol, or 18% of ωB97M-V's.", "its_parts_kJ_per_mol": {"ωB97M-V electronic energy": 147.8, "spin–orbit shift": -0.1, "PBE0-D3(BJ) zero-point energy": -8.9, "heating to 298 K": 2.8}, "PBE0-D3(BJ)_entropy_at_298_K_J_per_mol_K": 174, "ωB97M-V_Gibbs_energy_at_1_bar_kJ_per_mol": {"298 K": 90, "500 K": 54, "700 K": 18}, "D3(BJ)_dispersion's_part_of_PBE0's_value_kJ_per_mol": 13.7}, "the_broken_bond_in_PBE0-D3(BJ)": {"ligand": "CO", "distances_Å": {"Ru–C": 1.922}, "bond_order": 0.84, "relaxed_force_constant_N_per_m": 256, "ligand's_intrinsic_charge_e": -0.24, "ligand's_Bader_charge_e": -0.26, "electronic_energy_to_part_the_unrelaxed_fragments_kJ_per_mol": 207, "their_relaxation_afterwards_kJ_per_mol": {"the rest": -40, "the ligand": -3}}, "ceilings_on_the_rate": {"method": "A rough ceiling, as no path was searched: the equilibrium constant, times the rate at which the two products would rejoin if every collision of hard spheres 5 Å across did so, and at most kT/h. A barrier to rejoining, a change of spin or the need to line up makes the real rate lower, perhaps by powers of ten. It's the forward rate alone, in the high-pressure limit, so a small molecule at a reactor's pressure can be far slower, and a surface far faster. The rates aren't checked against measurements, and an error of 10 kJ/mol changes one 8-fold at 300 °C. The methods share their entropies, whose error can be tenfold too, and isn't in the spread.", "200 °C": {"log10_of_the_rate_per_s": {"ωB97M-V": 3.4, "PBE0-D3(BJ)": 1.7, "r²SCAN-D4": 1.1, "ωB97M(2)": 2.2, "CCSD(T)": 3.8}, "spread_across_methods_in_powers_of_ten": 2.7, "in_ωB97M-V": {"set_by": "the products' parting", "ΔH_kJ_per_mol": 140, "log10_of_the_prefactor_of_exp(−ΔH/RT)_per_s": 18.9}}, "300 °C": {"log10_of_the_rate_per_s": {"ωB97M-V": 6.1, "PBE0-D3(BJ)": 4.7, "r²SCAN-D4": 4.2, "ωB97M(2)": 5.2, "CCSD(T)": 6.5}, "spread_across_methods_in_powers_of_ten": 2.3, "in_ωB97M-V": {"set_by": "the products' parting", "ΔH_kJ_per_mol": 139, "log10_of_the_prefactor_of_exp(−ΔH/RT)_per_s": 18.9}}, "400 °C": {"log10_of_the_rate_per_s": {"ωB97M-V": 8.0, "PBE0-D3(BJ)": 6.8, "r²SCAN-D4": 6.4, "ωB97M(2)": 7.2, "CCSD(T)": 8.3}, "spread_across_methods_in_powers_of_ten": 1.9, "in_ωB97M-V": {"set_by": "the products' parting", "ΔH_kJ_per_mol": 138, "log10_of_the_prefactor_of_exp(−ΔH/RT)_per_s": 18.8}}}, "species": [{"species": "Ru(CO)4(PMe3)", "name": "tetracarbonyl(trimethylphosphine)ruthenium", "formula": "C7H9O4PRu", "spin": "singlet", "spins_tried": ["singlet", "triplet"], "starts_relaxed": {"by the learned potential": 30, "by DFT, until clearly higher": 6}, "in_PBE0-D3(BJ)": {"bonds_to_the_centre": [{"ligand": "CO", "count": 4, "distances_Å": {"Ru–C": 1.921}, "bond_order": 0.84, "relaxed_force_constant_N_per_m": 256, "ligand's_intrinsic_charge_e": -0.24}, {"ligand": "PMe3", "count": 1, "distances_Å": {"Ru–P": 2.353}, "bond_order": 0.51, "relaxed_force_constant_N_per_m": 176, "ligand's_intrinsic_charge_e": 0.39}], "angles_degrees": {"C–Ru–C": [92, 93, 120], "C–Ru–P": [87, 88, 180]}, "centre's_charge_e": {"intrinsic": 0.43, "Bader": 0.59}, "dipole_moment_D": 5.46, "highest_filled_level_eV": -6.27, "orbital_gap_eV": 5.54, "zero_point_energy_kJ_per_mol": 388.9, "entropy_at_298_K_J_per_mol_K": 539, "strongest_harmonic_infrared_bands_[cm⁻¹,km/mol]": [[584, 317], [974, 154], [2044, 2643], [2083, 298], [2156, 561]], "atoms_Å": "Ru 0.000 0.000 0.000; C -1.794 -0.185 0.662; O -2.871 -0.316 1.030; C 0.397 1.335 -1.324; O 0.625 2.109 -2.137; C 0.502 1.161 1.446; O 0.800 1.847 2.303; C 1.333 -1.302 0.469; O 2.118 -2.098 0.721; C -1.177 -3.073 -1.263; P -0.618 -1.422 -1.769; C 0.701 -1.769 -2.967; C -1.979 -0.811 -2.802; H -2.039 -2.972 -0.604; H -0.380 -3.566 -0.707; H -1.447 -3.679 -2.129; H 0.349 -2.432 -3.759; H 1.045 -0.831 -3.402; H 1.541 -2.232 -2.450; H -1.697 0.149 -3.234; H -2.214 -1.517 -3.601; H -2.860 -0.658 -2.179"}}, {"species": "Ru(CO)3(PMe3)", "name": "tricarbonyl(trimethylphosphine)ruthenium", "formula": "C6H9O3PRu", "spin": "singlet", "spins_tried": ["singlet", "triplet"], "starts_relaxed": {"by the learned potential": 30, "by DFT, until clearly higher": 4}, "in_PBE0-D3(BJ)": {"bonds_to_the_centre": [{"ligand": "CO", "count": 2, "distances_Å": {"Ru–C": 1.885}, "bond_order": 1.03, "relaxed_force_constant_N_per_m": 276, "ligand's_intrinsic_charge_e": -0.2}, {"ligand": "CO", "count": 1, "distances_Å": {"Ru–C": 1.904}, "bond_order": 0.95, "relaxed_force_constant_N_per_m": 268, "ligand's_intrinsic_charge_e": -0.07}, {"ligand": "PMe3", "count": 1, "distances_Å": {"Ru–P": 2.36}, "bond_order": 0.51, "relaxed_force_constant_N_per_m": 148, "ligand's_intrinsic_charge_e": 0.33}], "angles_degrees": {"C–Ru–C": [93, 137], "C–Ru–P": [89, 90, 175]}, "centre's_charge_e": {"intrinsic": 0.14, "Bader": 0.47}, "dipole_moment_D": 5.91, "highest_filled_level_eV": -6.05, "orbital_gap_eV": 3.98, "zero_point_energy_kJ_per_mol": 366.6, "entropy_at_298_K_J_per_mol_K": 516, "strongest_harmonic_infrared_bands_[cm⁻¹,km/mol]": [[610, 62], [972, 173], [2015, 1815], [2054, 617], [2131, 759]], "atoms_Å": "Ru 0.000 0.000 0.000; C -1.165 1.425 0.410; O -2.027 2.118 0.723; C -0.390 0.102 -1.861; O -0.588 0.176 -2.982; C -0.074 -1.884 -0.004; O -0.337 -2.999 0.081; C -0.628 -0.489 3.438; P 0.682 -0.045 2.259; C 2.017 -1.212 2.665; C 1.308 1.535 2.908; H -1.009 -1.480 3.192; H -1.448 0.223 3.347; H -0.253 -0.485 4.464; H 1.690 -2.225 2.428; H 2.892 -0.987 2.055; H 2.287 -1.154 3.721; H 2.154 1.866 2.305; H 1.623 1.438 3.949; H 0.522 2.288 2.834"}}, {"species": "CO", "name": "carbon monoxide", "formula": "CO", "smiles": "[C-]#[O+]", "spin": "singlet"}], "run_times": ["search over shapes, conformers and spins, with the learned potential OrbMol-v2, 3 runs (2 to 22 atoms): 11 to 199 s each on 4 vCPUs (AMD EPYC, Intel Xeon).", "PBE0-D3(BJ) relaxations and vibrations, in the DFT code (22 atoms): 664 s on 16 vCPUs (AMD EPYC).", "single points in four functionals, with PBE0's charges and bond orders, in the DFT code (22 atoms): 134 s on 16 vCPUs (AMD EPYC).", "PBE0-D3(BJ) relaxations and vibrations, in the DFT code (20 atoms): 1,495 s on 8 vCPUs (AMD EPYC).", "single points in four functionals, with PBE0's charges and bond orders, in the DFT code (20 atoms): 582 s on 8 vCPUs (AMD EPYC).", "PBE0-D3(BJ) relaxations and vibrations, in the DFT code (2 atoms): 6 s on 4 vCPUs (AMD EPYC).", "single points in four functionals, with PBE0's charges and bond orders, in the DFT code (2 atoms): 9 s on 4 vCPUs (AMD EPYC).", "PBE0 single points without and with spin–orbit coupling, in the DFT code, 2 runs (20 to 22 atoms): 35 to 45 s each on 8 vCPUs (AMD EPYC).", "CCSD(T) in a triple-zeta basis, and MP2 in a quadruple-zeta one, in the DFT code, 2 runs (20 to 22 atoms): 27 to 49 s each on one H200.", "PBE0 single points without and with spin–orbit coupling, in the DFT code (2 atoms): 3 s on 4 vCPUs (AMD EPYC).", "CCSD(T) in a triple-zeta basis, and MP2 in a quadruple-zeta one, in the DFT code (2 atoms): 3 s on 4 vCPUs (AMD EPYC).", "PBE0-D3(BJ) single points of the two unrelaxed fragments, in the DFT code (20 atoms): 47 s on 8 vCPUs (AMD EPYC)."]}